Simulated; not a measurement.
{"formula": "C30H22Co2N4O10", "space_group": "P-1", "property": "relaxed structure and formation energy", "method": {"name": "r²SCAN+rVV10", "program": "dft", "known_error": "On molecular and organic crystals with hydrogen in our tests, none with a Hubbard U, it put 14 formation energies 0.1 eV per atom below their measured enthalpies, and made volumes 5% too small, on average. Its competing phases and elements may have used any of our builds. Put on one zero, their energies agreed within 0.13 meV per atom in nine of ten, but about one magnetic run in fifty ended in another state."}, "notes": ["The hull is built from a list of measured and predicted phases of these elements, in the same method. Most of those were relaxed by a learned potential and then loosely by DFT, which in a few left the potential's cell as it was.", "The formula unit of a net moment is CoC₁₅O₅N₂H₁₁.", "In our tests the cohesive energies of 22 transition metals missed by 0.4 eV per atom on average, and a compound carries its elements' errors in proportion.", "The formation energy leaves out zero-point energy, which matters with so much hydrogen.", "An organic compound can lie far above the hull and still keep, since its bonds change only over high barriers.", "The groups are judged by their atoms' distances, and leave out bonds to metals.", "A label such as N1 counts that element's sites, in the structure's order.", "The formation energy is relative to N₂ molecules, H₂ molecules, ferromagnetic fcc Co (lower in r²SCAN+rVV10 than its usual form), graphite and O₂ molecules.", "Our list of phases has no other structure of this formula, so none was compared.", "Without a U, the gap in r²SCAN+rVV10 of a compound with moments on an open d shell can be several times too narrow.", "r²SCAN+rVV10 can choose the wrong magnetic order, or give one to a crystal that really has none."], "caution": "Some of these results are doubtful; see the notes after them.", "values": {"formation_energy_eV_per_atom": -0.318, "energy_above_hull_meV_per_atom": 193, "cohesive_energy_eV_per_atom": 5.32, "band_gap_eV": 1.39, "gap_is_direct": false, "least_direct_gap_eV": 1.41, "density_g_per_cm3": 1.96, "volume_Å3_per_atom": 8.93, "magnetic_order": "ferromagnetic", "kind_of_order_is_decided_in_this_method": false, "net_moment_μB_per_formula_unit": 3.0, "covalent_groups_of_non_metals_per_formula_unit": {"C10H8N2": 2, "C10H2O8": 1, "H2O": 2}, "dimensions_of_bonding": 2, "is_polar": false, "nearest_neighbours_Å": {"H–O": 1.0, "H–C": 1.08, "C–O": 1.26, "N–C": 1.34, "C–C": 1.38, "Co–O": 1.97}, "neighbours": {"N1 and N2": "2 C at 1.34 Å (117° apart) and 1 Co at 2.10 to 2.17 Å", "H1, H2, H3, H4, H5, H7, H8, H9 and H11": "1 C at 1.08 Å", "H6 and H10": "1 O at 1.00 to 1.01 Å, facing 1 O at 1.56 to 1.62 Å (O–H···O 170 to 175°)", "Co": "3 O (1 at 1.97 and 2 at 1.99 Å) and 2 N at 2.10 and 2.17 Å", "C1, C5, C10 and C13": "3 C at 1.39 to 1.51 Å", "C2 and C8": "2 O at 1.26 Å (125 to 126° apart) and 1 C at 1.50 to 1.51 Å", "C3, C7, C9, C14 and C15": "1 H at 1.08 Å and 2 C at 1.38 to 1.40 Å (C–C–C 120 to 123°)", "C4, C6, C11 and C12": "1 H at 1.08 Å, 1 N at 1.34 Å and 1 C at 1.38 to 1.39 Å (N–C–C 123 to 124°)", "O1 and O2": "1 C at 1.26 Å and 1 Co at 1.99 Å (C–O–Co 130 to 141°)", "O3 and O4": "1 C at 1.26 Å", "O5": "2 H at 1.00 and 1.01 Å (111° apart) and 1 Co at 1.97 Å"}, "shortest_distances_of_other_pairs_Å": {"Co–Co": 3.53}, "lowest_mixture_of_other_formulas": [{"formula": "(NH4)2CO3·H2O", "space_group": "Pnma", "share_of_atoms": 0.5, "formation_energy_eV_per_atom": -0.855, "structure_is_from": "OQMD"}, {"formula": "C", "share_of_atoms": 0.412}, {"formula": "H2O", "space_group": "R-3", "share_of_atoms": 0.044, "formation_energy_eV_per_atom": -1.067, "structure_is_from": "the Materials Project"}, {"formula": "Co3O4", "space_group": "Fd-3m", "share_of_atoms": 0.026, "formation_energy_eV_per_atom": -1.409, "structure_is_from": "the Materials Project"}, {"formula": "Co", "share_of_atoms": 0.018}], "energy_above_that_mixture_meV_per_atom": 193}, "structure": {"cell": {"a": 7.986, "b": 9.101, "c": 9.888, "alpha": 112.6, "beta": 101.67, "gamma": 104.07}, "sites": [["N", "2i", 0.0655, 0.3327, 0.2206], ["N", "2i", 0.3078, 0.6489, 0.1438], ["H", "2i", 0.0346, 0.5369, 0.3847], ["H", "2i", 0.1264, 0.1342, 0.0757], ["H", "2i", 0.1538, 0.7939, 0.4752], ["H", "2i", 0.2522, 0.5539, 0.6071], ["H", "2i", 0.3429, 0.1255, 0.2839], ["H", "2i", 0.3436, 0.8487, 0.8735], ["H", "2i", 0.2994, 0.8726, 0.2996], ["H", "2i", 0.3444, 0.4275, 0.0098], ["H", "2i", 0.4355, 0.5686, 0.7811], ["H", "2i", 0.4718, 0.8264, 0.0128], ["H", "2i", 0.4962, 0.1136, 0.4711], ["Co", "2i", 0.121, 0.6543, 0.9541], ["C", "2i", 0.0351, 0.1311, 0.6484], ["C", "2i", 0.0471, 0.2694, 0.7987], ["C", "2i", 0.0833, 0.8829, 0.4841], ["C", "2i", 0.1047, 0.447, 0.368], ["C", "2i", 0.1216, 0.0119, 0.632], ["C", "2i", 0.1529, 0.2207, 0.1959], ["C", "2i", 0.2269, 0.4542, 0.4929], ["C", "2i", 0.2641, 0.0208, 0.7635], ["C", "2i", 0.2758, 0.2178, 0.3151], ["C", "2i", 0.315, 0.3358, 0.4693], ["C", "2i", 0.3595, 0.7758, 0.2877], ["C", "2i", 0.3848, 0.5304, 0.1254], ["C", "2i", 0.4426, 0.3395, 0.6023], ["C", "2i", 0.4905, 0.4673, 0.7535], ["C", "2i", 0.4781, 0.7848, 0.4158], ["O", "2i", 0.0137, 0.773, 0.1084], ["O", "2i", 0.1001, 0.4193, 0.8145], ["O", "2i", 0.3127, 0.8929, 0.7351], ["O", "2i", 0.3282, 0.1552, 0.8897], ["O", "2i", 0.3435, 0.8042, 0.9524]], "relaxed_in": "r²SCAN+rVV10", "before_relaxation": {"source": "a measured one from the Crystallography Open Database", "space_group": "P-1", "cell": {"a": 8.089, "b": 9.403, "c": 10.121, "alpha": 114.7, "beta": 103.19, "gamma": 101.47}, "sites": [["N", "2i", 0.0609, 0.339, 0.2141], ["N", "2i", 0.3221, 0.6486, 0.152], ["H", "2i", 0.0471, 0.5328, 0.3822], ["H", "2i", 0.1199, 0.1458, 0.0883], ["H", "2i", 0.1371, 0.8054, 0.4772], ["H", "2i", 0.2482, 0.5425, 0.5858], ["H", "2i", 0.3165, 0.1393, 0.2853], ["H", "2i", 0.328, 0.83, 0.899], ["H", "2i", 0.3308, 0.8612, 0.3107], ["H", "2i", 0.3608, 0.4398, 0.0347], ["H", "2i", 0.437, 0.5553, 0.7649], ["H", "2i", 0.445, 0.819, 0.006], ["H", "2i", 0.479, 0.1281, 0.4783], ["Co", "2i", 0.1329, 0.6519, 0.9643], ["C", "2i", 0.0318, 0.1305, 0.6479], ["C", "2i", 0.0413, 0.2691, 0.7981], ["C", "2i", 0.0816, 0.8851, 0.4866], ["C", "2i", 0.1029, 0.4524, 0.3618], ["C", "2i", 0.1171, 0.013, 0.6345], ["C", "2i", 0.1439, 0.2257, 0.1899], ["C", "2i", 0.2227, 0.4583, 0.4857], ["C", "2i", 0.2544, 0.0209, 0.7687], ["C", "2i", 0.2635, 0.2217, 0.3085], ["C", "2i", 0.3057, 0.339, 0.4619], ["C", "2i", 0.3754, 0.7739, 0.2956], ["C", "2i", 0.3942, 0.5287, 0.1339], ["C", "2i", 0.433, 0.3415, 0.5953], ["C", "2i", 0.4848, 0.4695, 0.7455], ["C", "2i", 0.4924, 0.7829, 0.4235], ["O", "2i", 0.0201, 0.7708, 0.1139], ["O", "2i", 0.0946, 0.4139, 0.8188], ["O", "2i", 0.2879, 0.8894, 0.7457], ["O", "2i", 0.3281, 0.1566, 0.89], ["O", "2i", 0.3356, 0.7966, 0.9549]]}}, "measured": ["Measured at an unlisted temperature: a = 8.089 Å, b = 9.403 Å, c = 10.121 Å, α = 114.70°, β = 103.19° and γ = 101.47° (Fabelo et al., CrystEngComm, 2009; COD 7201304). The relaxed volume is 5.4% smaller. In the measured cell, the relaxed fractional coordinates put every atom but H within 0.26 Å of its measured place, and every H within 0.40 Å. A measured place of H is often rough, above all where it was found with X-rays, which hardly see H and put it too near the atom that it is bonded to."], "notes_on_the_results": {"notes": ["DFT reaches this structure both by itself and after a learned potential has taken the relaxation's first steps. No distortion of lower symmetry was looked for, except any that an order of spins or orbitals brings, so the crystal may be unstable against one.", "Another state ties with parallel spins, which are shown by convention.", "Its volume ends 5% smaller than in the measured structure from which it began. The calculation leaves out thermal and zero-point expansion.", "The strongest bonds, judged by their lengths, form layers, and the shortest contact between those is H–O at 1.56 Å. Between atoms other than H it is O–O at 2.56 Å.", "The magnetic order is undecided, since the lowest states are too close to rank with confidence.", "The gap depends on the order: in r²SCAN+rVV10 and on the same k-points, another state, with opposed spins and no net moment, has a gap that is 0.06 eV wider.", "The band gap is indirect, from the zone-boundary point k = (0, 0, 0.5) to Γ. Both edges of the gap belong to the minority spin. The least direct gap within one spin lies at Γ. Here k is in the reciprocal axes of the conventional cell."]}, "run_times": {"relaxation_and_ground_state": ["The learned potential PET-OMat, first guess at the structure, which DFT may not use (68 atoms): 35 s on 4 vCPUs (AMD EPYC).", "r²SCAN+rVV10 single point, 22 runs: from 9 s (68 atoms, 12 k-points, light settings) to 31 s (136 atoms, 6 k-points, spin-polarised, light settings) on 16 vCPUs (AMD EPYC), summing to 7.1 min.", "r²SCAN+rVV10 relaxation, 6 runs (spin-polarised): from 25 s (68 atoms, 18 k-points, 2 steps) to 1.9 min (136 atoms, 48 k-points, 2 steps) on 16 vCPUs (AMD EPYC), summing to 7.2 min.", "r²SCAN+rVV10 single point with band energies, 2 runs (68 atoms, 96 k-points, spin-polarised): 91 s (bands at 25 k-points) and 2.4 min (bands at 77 k-points) on 16 vCPUs (AMD EPYC).", "Together these used 4.9 vCPU-hours."]}}